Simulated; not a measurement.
{"formula": "SrAl4S7", "space_group": "Pmn2_1", "property": "dielectric response", "method": {"name": "r²SCAN perturbation theory, at 0 K", "program": "dft", "known_error": "In our tests against measurements, in r²SCAN, electronic permittivities of main-group and closed-shell compounds were typically 4% too high (65 crystals), and static ones under 20 were 4% off (85, mostly measured at room temperature)."}, "notes": ["The indices and the reflectance, at normal incidence, hold well below the gap and above the vibrations, and the polarisability is by Clausius and Mossotti's relation. A single permittivity is a mean over directions, and the single index and the reflectance follow from the mean electronic permittivity. The principal indices are listed lowest first, and the birefringence is their spread.", "Tensors have x along a and y in the plane of a and b, and a Born tensor is that of the atom at its site's listed position, with a row for each direction of the field. An element's sites are numbered in the structure's order.", "The listed frequencies are harmonic, at Γ and transverse, with each degenerate set given once. Stability away from Γ wasn't calculated.", "The static permittivity is for a cell that keeps its shape, so it leaves out any part from a piezoelectric strain.", "The remaining notes are on the crystal's structure and ground state.", "The gap in r²SCAN is typically 20 to 30% too narrow, by our tests."], "structure": {"cell": {"a": 14.989, "b": 6.253, "c": 5.93}, "sites": [["Sr", "2a", 0, 0.1087, 0], ["Al", "4b", 0.1196, 0.662, 0.3215], ["Al", "4b", 0.248, 0.1774, 0.3348], ["S", "2a", 0, 0.8427, 0.4415], ["S", "4b", 0.1164, 0.3177, 0.4188], ["S", "4b", 0.1196, 0.7047, 0.9458], ["S", "4b", 0.248, 0.826, 0.4465]], "relaxed_in": "r²SCAN", "starting_structure": "a calculated one from the Alexandria database"}, "values": {"static_permittivity": 10.7, "electronic_permittivity": 4.36, "ionic_permittivity": 6.33, "refractive_index": 2.09, "principal_refractive_indices": [2.08, 2.084, 2.099], "birefringence": 0.019, "reflectance_below_the_gap": 0.124, "electronic_polarisability_Å3_per_formula_unit": 35.0, "static_permittivity_tensor": [[12.3, 0, 0], [0, 8.62, 0], [0, 0, 11.1]], "electronic_permittivity_tensor": [[4.41, 0, 0], [0, 4.34, 0], [0, 0, 4.33]], "born_charges_e": [{"site": "Sr", "mean": 2.7, "tensor": [[2.87, 0, 0], [0, 2.65, 0.13], [0, 0.09, 2.58]]}, {"site": "Al1", "mean": 2.53, "tensor": [[2.5, -0.39, -0.3], [0.15, 2.7, -0.21], [0.28, 0.06, 2.4]]}, {"site": "Al2", "mean": 2.51, "tensor": [[2.51, 0.13, -0.22], [-0.37, 2.32, 0.08], [0.44, -0.15, 2.69]]}, {"site": "S1", "mean": -1.84, "tensor": [[-2.49, 0, 0], [0, -1.49, -0.07], [0, -0.18, -1.55]]}, {"site": "S2", "mean": -1.81, "tensor": [[-1.78, 0.37, 0.04], [0.45, -2.29, 0.03], [-0.06, 0.07, -1.37]]}, {"site": "S3", "mean": -1.82, "tensor": [[-1.9, -0.07, 0.49], [-0.17, -1.47, 0.28], [0.49, 0.21, -2.08]]}, {"site": "S4", "mean": -1.84, "tensor": [[-1.53, -0.45, -0.32], [-0.35, -1.84, 0.21], [-0.43, 0.12, -2.16]]}], "infrared_active_frequencies_cm-1": [41, 45, 49, 63, 78, 83, 106, 111, 113, 120, 132, 137, 142, 144, 159, 169, 172, 174, 183, 184, 197, 202, 205, 212, 214, 218, 229, 235, 261, 316, 317, 345, 350, 353, 396, 403, 403, 415, 417, 421, 422, 432, 433, 447, 451, 454, 470, 473, 478, 503, 512, 552], "permittivity_that_each_adds": [1.43, 0.09, 1.18, 0.13, 0.51, 0.46, 0.0, 0.0, 0.02, 0.2, 0.01, 0.0, 0.17, 0.01, 0.01, 0.01, 0.12, 0.01, 0.01, 0.02, 0.18, 0.19, 0.02, 0.05, 0.01, 0.01, 0.01, 0.0, 0.01, 0.0, 0.0, 0.0, 0.01, 0.04, 0.27, 0.0, 0.01, 0.11, 0.02, 0.26, 0.1, 0.0, 0.06, 0.14, 0.01, 0.12, 0.0, 0.05, 0.13, 0.01, 0.13, 0.0], "other_optical_frequencies_cm-1": [44, 66, 105, 115, 141, 156, 180, 196, 230, 254, 361, 396, 412, 423, 456, 490, 495], "highest_polar_longitudinal_frequency_cm-1": 552}, "ground_state": {"method": "r²SCAN", "program": "dft", "energy_above_hull_meV_per_atom": 42, "magnetic_order": "none"}, "notes_on_the_results": {"notes": ["Of the 6.33 that the ions add to the mean permittivity, 1.43 comes from the vibration at 41 cm⁻¹ (kinetic energy 45% S, 34% Sr and 21% Al) and 1.18 from that at 49 cm⁻¹ (78% Sr and 14% S). The polar vibrations' mean frequency, weighted by what each adds and taken over inverse squares, is 62 cm⁻¹.", "The lowest optical vibration's kinetic energy is 45% S, 34% Sr and 21% Al, and the highest one's 63% Al and 37% S."]}, "run_times": {"this_property": ["r²SCAN DFPT Γ-point phonons, permittivity and Born charges with their ground state (24 atoms, 18 k-points, further k-points of its own for the field's response): 56 s on 16 vCPUs (AMD EPYC)."]}}